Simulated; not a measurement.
{"formula": "Cu3V2O8", "space_group": "P-1", "property": "a calculation that gave no result", "of": {"calculation": "a search for hops corrected by DFT", "settings": {"ion": "Cu", "by": "vacancy", "directions": 1}}, "method": {"name": "a search for hops corrected by DFT, for the crystal as relaxed in r²SCAN", "program": "UPET 0.3.1, and the DFT code"}, "notes": ["The remaining notes are on the crystal's structure and ground state.", "r²SCAN can choose the wrong magnetic order, or give one to a crystal that really has none."], "caution": "The crystal's structure or ground state is in some doubt; see the notes after the results.", "structure": {"cell": {"a": 5.079, "b": 5.415, "c": 6.501, "alpha": 69.46, "beta": 87.89, "gamma": 68.81}, "sites": [["Cu", "1a", 0, 0, 0], ["Cu", "2i", 0.2636, 0.1872, 0.329], ["V", "2i", 0.3668, 0.3421, 0.7853], ["O", "2i", 0.1374, 0.6698, 0.6518], ["O", "2i", 0.2282, 0.1975, 0.0325], ["O", "2i", 0.3106, 0.6444, 0.167], ["O", "2i", 0.3796, 0.1396, 0.6222]], "relaxed_in": "r²SCAN", "starting_structure": "a measured one from the Crystallography Open Database"}, "ground_state": {"method": "r²SCAN", "program": "dft", "energy_above_hull_meV_per_atom": 7, "magnetic_order": "antiferromagnetic"}, "notes_on_the_results": {"notes": ["No barrier is given for Cu by vacancies, since DFT didn't settle the saddle in 10 steps from the learned potential's structure. The search ran in the learned potential PET-OMat, in a supercell of 104 atoms that repeats every 10.8 Å, with the crystal's lattice held. The vacancy is made by removing Cu²⁺, against a uniform background charge. As the potential relaxes it in this supercell, without DFT, the vacancy is lowest at Cu1. It is 0.27 eV higher at Cu2. Energies are counted from the vacancy's lowest form, and the potential's values, in the same supercell, are in brackets. Those values and all of the potential's other figures below come from structures that the potential relaxed and DFT didn't. The vacancy's hops calculated in r²SCAN are one from Cu1 to Cu2, of 3.18 Å, with its saddle at 0.80 eV (0.73); one from Cu2 to Cu2, of 4.07 Å, at 1.44 eV (0.88). DFT's steps broke off before they had settled the saddle at 1.44 eV, so that energy is only the last step's, and is no result. The potential's own energies, on structures that it relaxed and DFT didn't, give 0.88 eV in this supercell. DFT has no energy for the saddle that limits the path, so none of its figures counts as a value. For such a defect a potential can be much farther from DFT than for a simple ion in a salt. In the supercell the potential has 0.88 eV for the saddle that limits its own easiest path, and on the same structures, with no atom moved, a second potential, MACE-MPA-0, has 0.72 eV.", "The remaining notes are on the crystal's structure and ground state.", "Another structure of this formula, a measured one (COD 9015127) in space group P2_1/c, lies 5 meV per atom below the crystal.", "Without a U, the gap in r²SCAN of a compound with moments on an open d shell can be several times too narrow."]}, "run_times": {"this_calculation": ["The learned potential PET-OMat, relaxations and nudged elastic bands for a vacancy's hops, then single points of the smaller cell in MACE-MPA-0 (103 atoms, at least 8 paths, minima and saddles relaxed again with 311 atoms): 27 min on 16 vCPUs (AMD EPYC).", "The learned potential PET-OMat, finite-difference Hessian to precondition DFT's steps, 3 runs (103 atoms): 1.7 min each on 4 vCPUs (AMD EPYC), summing to 5.0 min.", "r²SCAN single point, 19 runs (103 atoms, 1 k-point, spin-polarised, charged cell): 24 to 39 s each on 16 vCPUs (AMD EPYC), summing to 9.4 min.", "Together these used 10 vCPU-hours."]}}